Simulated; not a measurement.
{"formula": "SrV2O(PO4)2", "space_group": "Pnma", "property": "lattice thermal conductivity", "of": {"temperature_K": 300}, "method": {"name": "the phonons' Boltzmann equation with three-phonon, four-phonon and isotope scattering but none by spins, and wave-like tunnelling between branches, on forces from r²SCAN+U", "program": "The DFT code, phono3py 4.13 and FourPhonon 1.3, with our own scripts for the force constants", "known_error": "In our test of r²SCAN near 300 K on 44 crystals that are bonded in three dimensions, it lay typically 13% above single crystals' measured values and 50% above polycrystals', and one in ten was off by a factor of 2. None of those was a metal or a magnet, or held hydrogen."}, "notes": ["The conductivity is a mean over directions, for the perfect lattice as it is at 0 K, whether or not that survives to this temperature.", "The force constants were fitted to the forces in 36 randomly displaced supercells, with Born charges found by perturbation theory with PBEsol+U, on the crystal as relaxed in that, with a U of 2.4 eV on V.", "The forces are those of the ferromagnetic state that was calculated, at 0 K. Heat that the spins carry is left out, and so is their scattering of phonons. That scattering would lower the lattice's part, above all where the spins are disordered. In our test at 300 K, MnF₂, MnO and MnTe, and NiO and Fe₂O₃ with a U, came out at 0.7 to 1.4 times their measured conductivities, but Cr₂O₃ at 3.4 times.", "The strongest bonds set the cubic forces' share, which says little of a loosely held atom.", "The carriers' medians are weighted by the heat that each mode carries, and that of the free path needn't be the product of the other two. These medians follow whichever modes still carry the heat, so more scattering can raise them.", "Branches are counted from the lowest at each wavevector.", "The phonons' mesh has 75 wavevectors, and a listed mode's share of the heat is that of all its equivalent wavevectors together. The modes nearest Γ also stand for the longer waves that the mesh misses, so their shares, and those of the lowest frequencies, depend on the mesh. The four-phonon rates are sampled at random, so the lifetime and share of a mode that is scattered mostly that way can be far off.", "Tunnelling between branches is in the conductivity, and is left out of the shares of the heat and of the medians.", "An element's sites are numbered in the order in which the structure lists them.", "The heat capacity and the diffusivity too are the vibrations' alone.", "Wavevectors q are in the reciprocal axes of the conventional cell.", "The remaining notes are on the crystal's structure and ground state.", "In our tests on oxides, the gap in r²SCAN with a U missed measured ones by 0.5 eV on average, and was about as often too wide as too narrow.", "r²SCAN+U can choose the wrong magnetic order, or give one to a crystal that really has none."], "caution": "The crystal's structure or ground state is in some doubt; see the notes after the results.", "structure": {"cell": {"a": 14.227, "b": 6.569, "c": 7.538}, "sites": [["Sr", "4c", 0.2189, 0.25, 0.1227], ["V", "4a", 0, 0, 0], ["V", "4c", 0.1169, 0.25, 0.6551], ["P", "4c", 0.3099, 0.25, 0.6111], ["P", "4c", 0.4386, 0.25, 0.1461], ["O", "4c", 0.0126, 0.25, 0.4975], ["O", "4c", 0.0551, 0.25, 0.8759], ["O", "4c", 0.2339, 0.25, 0.4656], ["O", "4c", 0.2508, 0.25, 0.7822], ["O", "4c", 0.4902, 0.25, 0.3283], ["O", "8d", 0.1262, 0.5638, 0.6393], ["O", "8d", 0.1264, 0.5611, 0.1014]], "relaxed_in": "r²SCAN+U (U = 1 eV on V)", "starting_structure": "a measured one from the Crystallography Open Database"}, "values": {"conductivity_W_per_m_K": 1.6, "conductivity_by_axis_W_per_m_K": {"a": 1.6, "b": 1.8, "c": 1.4}, "isotopically_pure_conductivity_W_per_m_K": 1.6, "conductivity_in_100_nm_grains_W_per_m_K": 1.5, "conductivity_by_axis_within_one_100_nm_grain_W_per_m_K": {"a": 1.5, "b": 1.7, "c": 1.2}, "frequency_below_which_heat_is_carried_in_100_nm_grains_cm-1": {"50%": 81, "90%": 343}, "percent_of_heat_by_the_lowest_three_branches_in_100_nm_grains": 36, "lattice_thermal_diffusivity_mm2_per_s": 0.72, "isochoric_heat_capacity_MJ_per_m3_K": 2.22, "heat_carriers": {"median_free_path_nm": 2.9, "median_speed_km_per_s": 2.2, "median_lifetime_ps": 1.4, "percent_of_heat_capacity_that_carries_half_the_heat": 1.9}, "frequency_below_which_heat_is_carried_cm-1": {"50%": 65, "90%": 321}, "percent_of_heat_by_frequency_cm-1": {"0 to 50": 38, "50 to 100": 24, "100 to 150": 9, "150 to 200": 8, "200 to 250": 6, "250 to 300": 4, "300 to 350": 4, "350 to 400": 3, "over 400": 5}, "percent_of_heat_by_branch": {"1": 9, "2": 16, "3": 19, "4": 3, "5": 3, "6": 3, "7 to 168": 46}, "modes_that_carry_the_most_heat": [{"branch": 2, "at": "q = (0, 0, 1/5)", "equivalent_wavevectors": 2, "frequency_cm-1": 25, "speed_km_per_s": 2.8, "lifetime_ps": 35, "percent_of_heat": 8.1}, {"branch": 3, "at": "q = (1/3, 0, 1/5)", "equivalent_wavevectors": 4, "frequency_cm-1": 39, "speed_km_per_s": 3.1, "lifetime_ps": 12, "percent_of_heat": 5.9}, {"branch": 3, "at": "q = (1/3, 0, 0)", "equivalent_wavevectors": 2, "frequency_cm-1": 31, "speed_km_per_s": 3.7, "lifetime_ps": 14, "percent_of_heat": 5.3}, {"branch": 1, "at": "q = (0, 1/5, 0)", "equivalent_wavevectors": 2, "frequency_cm-1": 28, "speed_km_per_s": 2.5, "lifetime_ps": 22, "percent_of_heat": 5.1}, {"branch": 3, "at": "q = (1/3, 1/5, 1/5)", "equivalent_wavevectors": 8, "frequency_cm-1": 53, "speed_km_per_s": 2.8, "lifetime_ps": 3.1, "percent_of_heat": 2.3}, {"branch": 2, "at": "q = (0, 1/5, 0)", "equivalent_wavevectors": 2, "frequency_cm-1": 40, "speed_km_per_s": 2.9, "lifetime_ps": 5.9, "percent_of_heat": 1.7}, {"branch": 3, "at": "q = (0, 1/5, 1/5)", "equivalent_wavevectors": 4, "frequency_cm-1": 49, "speed_km_per_s": 3.6, "lifetime_ps": 2.5, "percent_of_heat": 1.7}, {"branch": 3, "at": "q = (0, 0, 1/5)", "equivalent_wavevectors": 2, "frequency_cm-1": 45, "speed_km_per_s": 4.1, "lifetime_ps": 3.0, "percent_of_heat": 1.5}], "heat_capacity_weighted_anharmonic_linewidth_percent_of_frequency": 3.8, "cubic_forces_at_classical_thermal_displacements_percent_of_harmonic": 14, "four_phonon_percent_of_heat_carrying_phonons_scattering": 22, "tunnelling_percent_of_conductivity": 40}, "ground_state": {"method": "r²SCAN+U", "program": "dft", "energy_above_hull_meV_per_atom": 0, "magnetic_order": "ferromagnetic", "kind_of_order_is_decided_in_this_method": false}, "notes_on_the_results": {"notes": ["The conductivity would be 22% higher without four-phonon scattering, and unchanged in the relaxation-time approximation.", "Our own correction for the longest sound waves, which phono3py's mesh samples poorly, gives 9% of the conductivity.", "The grains' walls are taken to scatter every phonon. The conductivity in grains includes 0.64 W/(m K) of tunnelling, which was calculated again with the walls' scattering added to the modes' widths. The values by axis within one grain include tunnelling.", "Tunnelling isn't calculated again for the mean values without four-phonon scattering and with one isotope of each element, but is held at 0.63 W/(m K).", "By the fitted force constants, the lowest optical mode at Γ is 40 cm⁻¹, moving the atoms mostly along c, with 42% of its kinetic energy on O (16% on O7), 24% on Sr, 17% on V (14% on V1) and 17% on P (11% on P1); and the lowest mode of the waves that double the cell, at q = (1/2, 0, 0), is 19 cm⁻¹, moving the atoms mostly along c, with 43% of its kinetic energy on O (15% on O7), 22% on Sr, 19% on V (13% on V1) and 16% on P (10% on P1). Under 40 cm⁻¹ the fit can be off by tens of cm⁻¹, and can hide a weak instability. A mode can be low because its atoms are heavy, so these shares needn't show which atom is held most loosely.", "A separate calculation of its harmonic spectrum, by frozen waves, found no imaginary mode at its own wavevectors.", "The remaining notes are on the crystal's structure and ground state.", "The magnetic order is undecided, since the lowest states are too close to rank with confidence."]}, "run_times": {"this_property": ["Drawing of randomly displaced supercells: 6 s on 4 vCPUs (AMD EPYC).", "r²SCAN+U single point, 40 runs (spin-polarised): from 1.7 min (168 atoms, 4 k-points) to 19 min (280 atoms, 6 k-points) on 16 vCPUs, summing to 4.0 h.", "PBEsol+U single point, 4 runs (56 atoms, spin-polarised): from 20 s (18 k-points) to 53 s (64 k-points) on 16 vCPUs (AMD EPYC), summing to 2.4 min.", "PBEsol+U search for the lowest filling of the orbitals (56 atoms, 4 k-points, spin-polarised, light settings): 5.7 min on 4 vCPUs (AMD EPYC).", "PBEsol+U relaxation (56 atoms, 24 k-points, spin-polarised, 6 steps): 53 s on 16 vCPUs (AMD EPYC).", "PBEsol+U single point with band energies, 2 runs (56 atoms, 60 k-points, spin-polarised): 50 s (bands at 12 k-points) and 87 s (bands at 72 k-points) on 16 vCPUs (AMD EPYC).", "PBEsol+U DFPT permittivity and Born charges with their ground state (56 atoms, 32 k-points, further k-points of its own for the field's response, spin-polarised): 14 min on 16 vCPUs (AMD EPYC).", "phono3py and FourPhonon, phonon Boltzmann transport with three-phonon scattering and randomly sampled four-phonon processes, after a fit of force constants to given forces (56 atoms, 75 three-phonon q-points): 13 min on 16 vCPUs (AMD EPYC).", "Together these used 73 vCPU-hours."]}}